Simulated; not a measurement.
{"formula": "Ca8AuBi5", "space_group": "I-4", "property": "band gap", "method": {"name": "HSE06, without phonons or spin–orbit coupling, but for the values that name the coupling", "program": "dft", "known_error": "In our tests on 56 compounds of Tl, Pb or Bi, HSE06 without spin–orbit coupling missed the measured gap by 0.5 eV on average, and was usually too wide."}, "notes": ["HSE06's band edges were sought on its k-mesh, at points where the ground state's bands lie at or near their edges, and where its own levels pointed to a narrower gap. So a place that symmetry doesn't fix is usually taken from those bands, and is only rough.", "The change that spin–orbit coupling makes to the gap is from HSE06 made self-consistent with it.", "The gap with the coupling is the one to compare with measurement.", "In our tests on 16 gaps under 4 eV, HSE06 with the coupling was 0.2 eV narrower than measured on average, and it can be 1 eV narrower in an ionic crystal.", "Coordinates of k are in the reciprocal axes of the conventional cell.", "The remaining notes are on the crystal's structure and ground state.", "The ground state's two gaps alone don't show whether spin–orbit coupling has inverted the bands."], "caution": "Some of these results are doubtful; see the notes after them.", "values": {"band_gap_eV": 0.85, "gap_type": "indirect", "valence_top_at": "Γ", "conduction_bottom_at": "near k = (0.58, 0.02, 0.23)", "least_direct_gap_eV": 1.16, "least_direct_gap_at": "near k = (0.02, 0.54, 0.27)", "band_gap_with_spin_orbit_eV": 0.37, "least_direct_gap_with_spin_orbit_eV": 0.62}, "structure": {"cell": {"a": 9.529, "c": 9.548}, "sites": [["Ca", "8g", 0.0712, 0.3265, 0.9535], ["Ca", "8g", 0.0772, 0.1805, 0.3128], ["Au", "2a", 0, 0, 0], ["Bi", "2c", 0, 0.5, 0.25], ["Bi", "8g", 0.1309, 0.2507, 0.633]], "relaxed_in": "r²SCAN+rVV10", "starting_structure": "a calculated one from the Alexandria database"}, "ground_state": {"method": "r²SCAN+rVV10", "program": "dft", "energy_above_hull_meV_per_atom": 32, "band_gap_eV": 0.7, "band_gap_with_spin_orbit_eV": 0.24, "magnetic_order": "none"}, "notes_on_the_results": {"notes": ["In so narrow a gap the coupling may have inverted the bands, which this calculation doesn't check."]}, "run_times": {"this_property": ["HSE06 single point with band energies, 3 runs (14 atoms): from 31 s (32 k-points, bands at 3 k-points) to 44 s (2×2×2 k-mesh, bands at 4 k-points) on 16 vCPUs, summing to 1.9 min.", "HSE06+SOC single point with band energies, 3 runs (14 atoms, 3×3×3 k-mesh): from 4.9 min (bands at 4 k-points) to 8.4 min (bands at 14 k-points) on 32 vCPUs (AMD EPYC), summing to 21 min.", "Together these used 11 vCPU-hours."]}}